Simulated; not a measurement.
{"formula": "La4Mg7Ge6", "space_group": "C2/m", "property": "Bader charges", "method": {"name": "r²SCAN, with Bader's analysis of the density", "program": "our DFT code", "known_error": "In our tests on over 100 crystals, our DFT code's and VASP's mean charges of an element differed by 0.01 e in the median, and by about 0.3 e at most, in perchlorates, where our DFT code's match a calculation with all the electrons."}, "notes": ["Sites are numbered by element in the order of the structure's list, and are given only where an element's atoms differ by 0.05 e or more.", "A Bader charge is not an oxidation state: in a salt it's usually smaller, and in an alloy it also counts how the atoms share the space.", "Our own script averages the atoms' charges, and gives any maximum of the density on a bond between two like atoms of a non-metal or metalloid to those atoms.", "Electrons between the atoms, as in an electride, count as an atom's unless the density has a maximum there."], "caution": "The crystal's structure or ground state is in some doubt; see the notes after the results.", "values": {"mean_charges_e": {"La": 1.37, "Mg": 1.47, "Ge": -2.62}, "charges_of_unlike_sites_e": {"La1": 1.51, "La2": 1.22, "Mg1": 1.41, "Mg2": 1.49, "Mg3": 1.44, "Mg4": 1.49, "Ge1": -2.7, "Ge2": -2.58, "Ge3": -2.59}, "mean_basin_volumes_Å3": {"La": 24.8, "Mg": 7.7, "Ge": 42.0}}, "structure": {"cell": {"a": 16.903, "b": 4.467, "c": 12.682, "beta": 122.14}, "sites": [["La", "4i", 0.1304, 0, 0.3408], ["La", "4i", 0.2334, 0, 0.1101], ["Mg", "2a", 0, 0, 0], ["Mg", "4i", 0.1877, 0, 0.6559], ["Mg", "4i", 0.4412, 0, 0.1063], ["Mg", "4i", 0.4615, 0, 0.3627], ["Ge", "4i", 0.1043, 0, 0.8074], ["Ge", "4i", 0.352, 0, 0.4713], ["Ge", "4i", 0.3798, 0, 0.8504]], "relaxed_in": "r²SCAN", "starting_structure": "a measured one from the Crystallography Open Database"}, "ground_state": {"method": "r²SCAN", "program": "our DFT code", "energy_above_hull_meV_per_atom": 0, "magnetic_order": "ferromagnetic", "kind_of_order_is_decided_in_this_method": false}, "notes_on_the_results": {"notes": ["The remaining notes are on the crystal's structure and ground state.", "The magnetic order is undecided, since a rougher run with opposed spins, which are slight within the atomic spheres, ended near or below parallel spins and wasn't followed up. DFT often gives a metal weak moments that the real one lacks, so this one's may not be real."]}, "run_times": {"this_property": ["Our DFT code, r²SCAN single point with Bader charges (17 atoms, 240 k-points, spin-polarised): 73 s on 16 vCPUs (AMD EPYC)."]}}